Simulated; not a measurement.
{"film": "borophosphosilicate glass with three B and two P to 14 Si", "guest": "Mn", "method": "Plane-wave PAW DFT in our DFT code, at Γ, in fixed periodic cells with one added atom of the guest. Many starts were proposed by a learned potential, and r²SCAN found every structure here, with a cutoff of 330 eV, coarse grids and a held total spin. Energies are single points at those structures, with a free spin and the program's search for lower electronic states, in r²SCAN, r²SCAN+rVV10 and PBEsol at 570 eV, and in HSE06 and DD-PBE0 at 510 eV. (The cutoffs are smooth, and the program's warnings quote their upper ends, 10% higher.) Another method may prefer another site, spin or path than r²SCAN's. DD-PBE0 is PBE0 with 1/ε∞ of exact exchange, here 0.46. A full shell with a wide gap was tested for a magnetic state only in r²SCAN. There is no spin–orbit coupling, and no thermal or zero-point term. A cell's highest filled and lowest empty Kohn–Sham levels are given where they lie at the guest, shifted for its images, which can put them outside the gap.", "cells": "The film is modelled by 5 periodic cells, with no surface, which were chosen from 12 for a low energy and a wide gap. Each was built from chosen groups, with no dangling bond, by Wooten, Winer and Weaire's bond switching on our own rough springs, at a chosen 2.18 g/cm³, so its chemistry is assumed, and a deposited film has more defects. The learned potential PET-MAD-S 1.6 then relaxed each, with or without a brief anneal, and kept whichever of 40 or more local disturbances lowered it, and r²SCAN+rVV10 relaxed it to zero stress. This record uses 2 of them.", "check_against_measurements": "We found no measured energy of solution or charge level to check these against. Ten ions' bonds in silica, two silicate glasses and As₂Se₃ were a mean of 3.7% from those in X-ray absorption, and mostly too long, which missed our mark of 3%. The measured ions have compensating charges nearby, which these lack, and six are in a glass of another composition.", "known_errors": "Cells scatter by a median 0.14 eV, and in 10 trials another seed's first search moved the stablest energy by a mean of 0.15 eV (each about 6% of a typical one), and at worst by 0.65 eV. In cells four times as large, 9 energies at charge +1 moved by a mean of 0.02 eV (about 1%), 16 at +2 by 0.10 eV (2%), and 10 at higher charges by 0.25 eV (5%), and at worst by 0.53 eV. About a tenth of charged sites have a potential that is centred away from the guest, and can be further off. VASP's r²SCAN, at the same structures, differed from 21 energies of solution by a mean of 0.04 eV (1.5%). A search twice as hard found a site over 0.1 eV lower for 16 of 81 charges, and ended that much higher for 3. Real films have rarer and deeper sites, and other defects, than a few small cells do, and their density may differ.", "film_alone": {"atoms_in_a_cell": {"Si": 28, "B": 6, "P": 4, "O": 75}, "density_g_per_cm3": 2.26, "r²SCAN_permittivity_at_Γ_as_a_median_of_three_cells": {"static": 3.95, "optical": 2.19}, "gap_at_Γ_eV": {"r²SCAN": 5.89, "r²SCAN+rVV10": 5.76, "PBEsol": 5.25, "HSE06": 7.01, "DD-PBE0": 9.91}}, "definitions": "An energy of solution is that of moving one atom from its own crystal (Mn started in its antiferromagnetic tetragonal (γ) form, which in r²SCAN and r²SCAN+rVV10 slides to bcc, relaxed in each semilocal method on a dense mesh), or from the vacuum, to the lowest site found in a cell. Any electrons go to or from the middle of that method's gap. A real contact sets another Fermi level, and each eV higher adds the charge × 1 eV, so a negative energy needn't mean that the metal dissolves. A charge is the whole cell's, and needn't be the guest's oxidation state. Its images are corrected by Kumagai and Oba's scheme. Charges from 0 to +3 were tried. A learned potential relaxed over 100 starts in a cell, in its voids and its bonds, and at each charge r²SCAN relaxed the lowest few and some others. The guest replaces no atom, so a slow reaction with the film could end lower. A charge has values only if r²SCAN leaves no loose electron, hole or spin in the film in at least half of the cells, though the film's own bonds may take up or give a pair of electrons. A level under 0 or over the gap lies in a band. Two of the film's atoms count as bonded up to 0.33 Å over their covalent radii's sum, unless both are Si, Ge, B or P and they share two or more N, O or C neighbours. A bond is listed as broken or made only if their distance also changes by over 0.5 Å, and a metal's contacts with metals, Si or Ge aren't listed.", "stablest_charge_at_mid-gap": {"r²SCAN": "0", "r²SCAN+rVV10": "0", "PBEsol": "0", "HSE06": "+2", "DD-PBE0": "+2"}, "its_mean_energy_of_solution_eV": {"from_its_crystal": {"r²SCAN": 0.29, "r²SCAN+rVV10": 0.22, "PBEsol": 1.39}, "from_the_free_atom": {"r²SCAN": -2.93, "r²SCAN+rVV10": -3.24, "PBEsol": -3.16, "HSE06": -2.55, "DD-PBE0": -3.45}}, "references'_moments_μB": {"the_free_atom": 5.0, "an_atom_of_its_crystal": {"r²SCAN": 3.7, "r²SCAN+rVV10": 3.7, "PBEsol": 0.9}}, "mean_charge_levels_over_the_valence_edge_eV": {"r²SCAN": {"+3/+2": -1.19, "+2/0": 2.67}, "r²SCAN+rVV10": {"+3/+2": -1.18, "+2/0": 2.65}, "PBEsol": {"+3/+2": -1.05, "+2/0": 2.28}, "HSE06": {"+3/+2": -0.8, "+2/0": 3.57}, "DD-PBE0": {"+3/+2": 0.75, "+2/0": 5.48}}, "methods_agree_on": {"the_stablest_charge": false, "the_sign_from_its_crystal": true, "the_sign_from_the_free_atom": true}, "by_charge": {"0": {"mean_from_its_crystal_eV": {"r²SCAN": 0.29, "r²SCAN+rVV10": 0.22, "PBEsol": 1.39}, "mean_from_the_free_atom_eV": {"r²SCAN": -2.93, "r²SCAN+rVV10": -3.24, "PBEsol": -3.16, "HSE06": -2.41, "DD-PBE0": -2.41}, "r²SCAN_lowest_sites": {"cell 1": {"from_its_crystal_eV": 0.16, "film's_bonds_changed": {"broken": {"P–O": 1}, "made": {"B–O": 2}}, "neighbours_Å": "O 1.94, O 1.95, O 2.32, O 2.36, O 2.57", "guest's_Bader_charge_e": 1.58, "cell's_moment_μB": 5.0, "guest's_Hirshfeld_moment_μB": 4.63, "lowest_empty_level": {"over_the_film's_valence_edge_eV": 4.0, "share_on_the_guest": 0.9}, "atoms_within_3.6_Å_of_the_guest_xyz": "O 0.05 -1.48 1.26; O -0.67 1.50 -1.05; O 2.06 -0.81 -0.70; O 0.00 -1.28 -1.98; O -2.15 -1.24 -0.67; O 2.63 1.38 0.44; Si 1.61 -1.45 -2.13; Si -1.60 -1.41 -2.19; P -0.03 -2.98 1.16; Si 3.31 -0.01 -0.02; P -1.24 2.63 -1.86"}, "cell 2": {"from_its_crystal_eV": 0.42, "film's_bonds_changed": {"broken": {"P–O": 1}}, "neighbours_Å": "O 1.92, O 1.92, O 2.01", "guest's_Bader_charge_e": 1.51, "cell's_moment_μB": 5.0, "guest's_Hirshfeld_moment_μB": 4.6, "highest_filled_level": {"over_the_film's_valence_edge_eV": 2.25, "share_on_the_guest": 0.48}, "lowest_empty_level": {"over_the_film's_valence_edge_eV": 5.42, "share_on_the_guest": 0.68}, "atoms_within_3.6_Å_of_the_guest_xyz": "O -0.80 1.73 0.21; O 1.72 0.22 -0.83; O -0.56 -1.60 -1.08; O -2.32 -1.20 1.59; P -0.53 3.01 -0.64; P 0.16 -2.31 -2.18; Si 2.41 -0.40 -2.08; O 1.11 2.99 -0.92; O 1.62 -1.87 -2.41; O -0.92 2.51 -2.20"}}}, "+1": {"mean_from_its_crystal_eV": {"r²SCAN": 1.12, "r²SCAN+rVV10": 0.99, "PBEsol": 2.57}, "mean_from_the_free_atom_eV": {"r²SCAN": -2.1, "r²SCAN+rVV10": -2.47, "PBEsol": -1.99, "HSE06": -1.88, "DD-PBE0": -2.39}, "r²SCAN_lowest_sites": {"cell 1": {"from_its_crystal_eV": 1.05, "charge_correction_in_that_eV": 0.45, "film's_bonds_changed": "none", "neighbours_Å": "O 2.13, O 2.18, O 2.39", "guest's_Bader_charge_e": 0.99, "cell's_moment_μB": 6.0, "guest's_Hirshfeld_moment_μB": 5.41, "highest_filled_level": {"over_the_film's_valence_edge_eV": 3.03, "share_on_the_guest": 0.57}, "lowest_empty_level": {"over_the_film's_valence_edge_eV": 4.58, "share_on_the_guest": 0.82}, "atoms_within_3.6_Å_of_the_guest_xyz": "O 1.07 -1.80 0.40; O 0.22 1.08 -1.88; O -1.18 -1.58 -1.37; O -2.15 -2.21 1.00; O -1.13 2.40 1.96; Si -1.74 -2.81 -0.43; O 1.32 1.72 2.60; P 0.93 -3.27 0.46; Si -0.54 -1.82 -2.87; P -0.31 2.24 -2.65; O 1.04 -1.99 -2.73; Si 0.39 2.92 2.06"}, "cell 2": {"from_its_crystal_eV": 1.2, "charge_correction_in_that_eV": 0.45, "film's_bonds_changed": "none", "neighbours_Å": "O 2.12, O 2.17", "guest's_Bader_charge_e": 0.95, "cell's_moment_μB": 6.0, "guest's_Hirshfeld_moment_μB": 5.45, "highest_filled_level": {"over_the_film's_valence_edge_eV": 2.81, "share_on_the_guest": 0.61}, "lowest_empty_level": {"over_the_film's_valence_edge_eV": 4.36, "share_on_the_guest": 0.81}, "atoms_within_3.6_Å_of_the_guest_xyz": "O -0.66 -0.86 -1.82; O -0.28 2.05 -0.66; O 1.46 1.05 -2.07; O -2.34 -1.13 0.98; P 0.54 2.31 -1.88; O 0.85 -1.49 2.65; O -0.75 0.57 3.11; P 0.00 -1.77 -2.78"}}}, "+2": {"mean_from_its_crystal_eV": {"r²SCAN": 0.85, "r²SCAN+rVV10": 0.68, "PBEsol": 2.08}, "mean_from_the_free_atom_eV": {"r²SCAN": -2.38, "r²SCAN+rVV10": -2.77, "PBEsol": -2.47, "HSE06": -2.55, "DD-PBE0": -3.45}, "r²SCAN_lowest_sites": {"cell 1": {"from_its_crystal_eV": 0.63, "charge_correction_in_that_eV": 1.66, "film's_bonds_changed": "none", "neighbours_Å": "O 1.97, O 1.98, O 2.39, O 2.44, O 2.44", "guest's_Bader_charge_e": 1.6, "cell's_moment_μB": 5.0, "guest's_Hirshfeld_moment_μB": 4.64, "lowest_empty_level": {"over_the_film's_valence_edge_eV": 2.81, "share_on_the_guest": 0.9}, "atoms_within_3.6_Å_of_the_guest_xyz": "O -0.96 1.45 -0.94; O -0.09 -1.46 1.33; O -0.22 -1.57 -1.79; O 2.16 1.12 0.25; O 1.98 -1.19 -0.81; O -2.43 -1.26 -0.51; Si 3.07 -0.20 -0.13; Si -1.84 -1.54 -2.00; Si 1.34 -1.85 -2.14; P -0.30 -2.95 1.39; P -1.53 2.56 -1.77"}, "cell 2": {"from_its_crystal_eV": 1.06, "charge_correction_in_that_eV": 1.7, "film's_bonds_changed": "none", "neighbours_Å": "O 1.94, O 2.01, O 2.23, O 2.30", "guest's_Bader_charge_e": 1.57, "cell's_moment_μB": 5.0, "guest's_Hirshfeld_moment_μB": 4.61, "highest_filled_level": {"over_the_film's_valence_edge_eV": -1.52, "share_on_the_guest": 0.64}, "lowest_empty_level": {"over_the_film's_valence_edge_eV": 2.76, "share_on_the_guest": 0.87}, "atoms_within_3.6_Å_of_the_guest_xyz": "O 0.59 -1.25 -1.37; O 0.94 1.78 -0.07; O -1.05 -1.20 1.55; O -2.25 0.45 0.15; O -1.30 1.24 -2.00; Si -2.25 -0.04 1.71; P 1.84 2.05 -1.24; Si -2.43 1.66 -0.93; O 2.74 0.79 -1.40; Si -1.45 -2.78 1.17; O -1.76 1.17 2.62; P 1.37 -2.06 -2.35; O -2.26 -2.60 -0.21; O 0.54 0.44 3.50; O 1.03 2.33 -2.54"}}}, "+3": {"mean_from_its_crystal_eV": {"r²SCAN": 4.98, "r²SCAN+rVV10": 4.74, "PBEsol": 5.76}, "mean_from_the_free_atom_eV": {"r²SCAN": 1.76, "r²SCAN+rVV10": 1.29, "PBEsol": 1.2, "HSE06": 1.76, "DD-PBE0": 0.75}, "r²SCAN_lowest_sites": {"cell 1": {"from_its_crystal_eV": 5.16, "charge_correction_in_that_eV": 3.32, "film's_bonds_changed": "none", "neighbours_Å": "O 1.93, O 1.93, O 2.24, O 2.39, O 2.46", "guest's_Bader_charge_e": 1.73, "cell's_moment_μB": 4.0, "guest's_Hirshfeld_moment_μB": 4.34, "highest_filled_level": {"over_the_film's_valence_edge_eV": -2.48, "share_on_the_guest": 0.42}, "atoms_within_3.6_Å_of_the_guest_xyz": "O -0.03 -1.37 1.35; O -0.90 1.49 -0.83; O -0.20 -1.45 -1.69; O 1.99 -1.11 -0.73; O 2.14 1.18 0.30; O -2.40 -1.18 -0.43; Si -1.84 -1.46 -1.93; Si 1.36 -1.77 -2.08; Si 3.09 -0.13 -0.04; P -0.25 -2.86 1.44; P -1.49 2.61 -1.67"}, "cell 2": {"from_its_crystal_eV": 4.8, "charge_correction_in_that_eV": 3.35, "film's_bonds_changed": {"broken": {"Si–O": 1}, "made": {"Si–O": 1}}, "neighbours_Å": "O 1.81, O 1.86, O 1.99, O 2.11, O 2.38", "guest's_Bader_charge_e": 1.83, "cell's_moment_μB": 4.0, "guest's_Hirshfeld_moment_μB": 3.7, "lowest_empty_level": {"over_the_film's_valence_edge_eV": -0.88, "share_on_the_guest": 0.57}, "atoms_within_3.6_Å_of_the_guest_xyz": "O -0.83 0.90 -1.33; O 1.26 -1.11 -0.80; O -1.74 0.51 0.82; O 1.33 1.61 0.30; O -0.39 -1.14 2.05; Si -1.97 1.62 -0.41; Si -1.62 -0.06 2.36; O -1.52 -2.60 0.36; P 2.40 1.99 -0.66; P 2.04 -1.99 -1.74; Si -0.75 -2.76 1.78; O -1.53 3.02 0.23; O 3.41 0.82 -0.77"}}}}, "doubts": ["Some of these results are doubtful; see the notes after them."], "notes_on_the_results": {"doubts": ["No lower charge than the stablest was tried.", "At charge +3 in cell 1, in r²SCAN, r²SCAN+rVV10, HSE06 and DD-PBE0, a hole lies in the film, or in a new bond between its anions.", "At charge +3 in cell 1, the program questions the state or energy in HSE06 (gap_may_close).", "At charge +3 in cell 1, the program questions the state or energy in HSE06 (unstable_filling)."]}, "run_times": ["the guest's starting places, by geometry alone, 2 runs: 9 s each on 4 vCPUs (AMD EPYC 9755).", "relaxations with a learned potential, and not DFT, 16 runs (114 atoms): 6 to 28 s each on one shared H100.", "relaxations at each charge, in r²SCAN at the searches' cutoff, in our DFT code, 2 runs (114 atoms): 315 to 324 s each on one H100.", "single points in r²SCAN, then r²SCAN+rVV10, then PBEsol, with the search for lower states, in our DFT code, 10 runs (113 to 114 atoms): 68 to 307 s each on 8 vCPUs (AMD EPYC, AMD EPYC 9755, Intel Xeon).", "single points in HSE06, then DD-PBE0, with the search for lower states, in our DFT code, 2 runs (113 atoms): 15 to 17 s each on one H200.", "relaxations at each charge, in r²SCAN at the searches' cutoff, in our DFT code, 2 runs (114 atoms): 1,551 to 2,100 s each on 4 vCPUs (AMD EPYC 9755).", "single points in HSE06, then DD-PBE0, with the search for lower states, in our DFT code, 8 runs (114 atoms): 28 to 72 s each on one H100.", "relaxations of the film with the guest taken out, in r²SCAN at the searches' cutoff, in our DFT code, 2 runs (113 atoms): 612 to 617 s each on 4 vCPUs (AMD EPYC 9755).", "single points in r²SCAN, with the search for lower states, in our DFT code, 2 runs (113 atoms): 48 to 49 s each on 8 vCPUs (AMD EPYC 9755).", "the free atom in r²SCAN, in our DFT code (1 atoms): 28 s on 8 vCPUs (AMD EPYC).", "the free atom in r²SCAN+rVV10, in our DFT code (1 atoms): 37 s on 8 vCPUs (AMD EPYC).", "the free atom in PBEsol, in our DFT code (1 atoms): 21 s on 8 vCPUs (AMD EPYC).", "the free atom in HSE06, in our DFT code (1 atoms): 31 s on 8 vCPUs (AMD EPYC).", "the free atom in DD-PBE0, in our DFT code (1 atoms): 67 s on 8 vCPUs (AMD EPYC 9755).", "the guest's own crystal, relaxed in r²SCAN, in our DFT code (2 atoms): 22 s on 8 vCPUs (AMD EPYC).", "the guest's own crystal, relaxed in r²SCAN+rVV10, in our DFT code (2 atoms): 30 s on 8 vCPUs (AMD EPYC).", "the guest's own crystal, relaxed in PBEsol, in our DFT code (2 atoms): 14 s on 8 vCPUs (AMD EPYC)."]}